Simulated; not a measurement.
{"formula": "Ag(BF4)3", "space_group": "R3c", "property": "dielectric response", "method": {"name": "r²SCAN finite displacements for the vibrations and the Born charges, by forces and Berry phases, and HSE06 perturbation theory for the electronic permittivity, at 0 K, in its magnetic order", "program": "dft", "known_error": "In our tests of this method on magnetic insulators in which HSE06 gave a value, most of them with a U, the electronic permittivity was typically 5% from the measured one (12 crystals, whose mean errors reached 10%), and the static one typically 7% (15, many measured at room temperature, whose mean errors reached 21%), but no tested crystal had a moment on a 4d or 5d metal."}, "notes": ["Perturbation theory here doesn't take r²SCAN with spin, so the electronic permittivity is HSE06's, on the same structure.", "The indices and the reflectance, at normal incidence, hold well below the gap and above the vibrations, and the polarisability is by Clausius and Mossotti's relation. A single permittivity is a mean over directions, and the single index and the reflectance follow from the mean electronic permittivity. The principal indices are listed lowest first, and the birefringence is their spread.", "Tensors have x along a and y in the plane of a and b, and a Born tensor is that of the atom at its site's listed position, with a row for each direction of the field. An element's sites are numbered in the structure's order.", "The listed frequencies are harmonic, at Γ and transverse, with each degenerate set given once, and a negative one is imaginary. Stability away from Γ wasn't calculated.", "The remaining notes are on the crystal's structure and ground state.", "r²SCAN can choose the wrong magnetic order, or give one to a crystal that really has none."], "caution": "Some of these results are doubtful; see the notes after them.", "values": {"static_permittivity": null, "electronic_permittivity": 2.89, "ionic_permittivity": null, "refractive_index": 1.7, "principal_refractive_indices": [1.692, 1.692, 1.72], "birefringence": 0.028, "reflectance_below_the_gap": 0.067, "electronic_polarisability_Å3_per_formula_unit": 19.6, "static_permittivity_tensor": null, "electronic_permittivity_tensor": [[2.86, 0, 0], [0, 2.86, 0], [0, 0, 2.96]], "born_charges_e": [{"site": "Ag", "mean": 2.67, "tensor": [[2.31, 0.36, 0], [-0.36, 2.31, 0], [0, 0, 3.4]]}, {"site": "B", "mean": 2.56, "tensor": [[1.62, 0.17, 0], [-2.07, 2.98, 1.35], [-1.49, 1.14, 3.09]]}, {"site": "F1", "mean": -0.75, "tensor": [[-1.25, 0.33, -0.44], [0.53, -0.24, 0.34], [-0.75, 0.31, -0.76]]}, {"site": "F2", "mean": -0.75, "tensor": [[-0.86, -0.31, -0.13], [0.37, -0.81, 0.01], [-0.45, -0.18, -0.58]]}, {"site": "F3", "mean": -1.15, "tensor": [[-0.53, 0.12, 0.28], [0.98, -1.03, -1.5], [1.01, -0.8, -1.9]]}, {"site": "F4", "mean": -0.8, "tensor": [[-0.55, 0, -0.19], [0.48, -0.86, -0.11], [-0.02, -0.18, -0.98]]}], "infrared_active_frequencies_cm-1": [-17, 11, 58, 69, 70, 85, 90, 91, 97, 100, 108, 113, 115, 140, 148, 197, 219, 246, 252, 309, 319, 331, 372, 383, 388, 469, 477, 485, 495, 501, 509, 517, 527, 532, 656, 670, 685, 696, 703, 724, 1019, 1024, 1028, 1272, 1273, 1288], "permittivity_that_each_adds": null, "other_optical_frequencies_cm-1": [61, 80, 96, 116, 131, 205, 240, 317, 388, 483, 506, 537, 689, 820, 1061, 1306], "highest_polar_longitudinal_frequency_cm-1": 1303}, "structure": {"cell": {"a": 7.968, "c": 23.137}, "sites": [["Ag", "6a", 0, 0, 0], ["B", "18b", 0.006, 0.2843, 0.1119], ["F", "18b", 0.0612, 0.2268, 0.4415], ["F", "18b", 0.0677, 0.5181, 0.4451], ["F", "18b", 0.0707, 0.2364, 0.0586], ["F", "18b", 0.0846, 0.2443, 0.1577]], "relaxed_in": "r²SCAN", "starting_structure": "a calculated one from the Alexandria database"}, "ground_state": {"method": "r²SCAN", "program": "dft", "energy_above_hull_meV_per_atom": 55, "magnetic_order": "ferromagnetic"}, "notes_on_the_results": {"notes": ["Those differ slightly, which adds to the error of any difference between the runs, and can by itself fail a check.", "The static permittivity is too unsure to count as a result. A polar vibration, at 17i cm⁻¹, is too near zero to tell whether the crystal would distort, since for such a vibration a real frequency under 29 cm⁻¹ can't be told from an imaginary one. From the electrons and the real vibrations alone, the static permittivity would be 10.3 in the plane of a and b and 9.40 along c, with a mean of 9.97. That leaves out a polar vibration that came out imaginary or at zero, so a real crystal's value may be far higher for a field along that vibration's dipole.", "The lowest optical vibration's kinetic energy is 90% F, and the highest one's 75% B and 25% F.", "By site, the lowest vibration's kinetic energy is 39% F3, 33% F4 and 12% F2.", "Where the gap without exact exchange is narrow or closed, as it is here, HSE06's electronic permittivity can be far off.", "A comparison in PBEsol, with a U of 5 eV on Ag, on the crystal relaxed again, gave no result. In PBEsol+U the least direct gap is only 0.20 eV, under our limit of 0.3 eV, below which the response to a field may not be converged. That relaxation, and any run in PBEsol with phonons or Berry phases, count in this record's times, but not in its values.", "The remaining notes are on the crystal's structure and ground state.", "Without a U, the gap in r²SCAN of a compound with moments on an open d shell can be several times too narrow."]}, "run_times": {"this_property": ["r²SCAN finite-difference Γ-point phonons with their ground state (32 atoms, 108 k-points, spin-polarised): 30 min on 16 vCPUs (Intel Xeon).", "r²SCAN single point with Berry-phase polarisation, 33 runs (32 atoms, 5×5×5 k-mesh, spin-polarised): 45 s to 2.6 min each on 16 vCPUs, summing to 62 min.", "HSE06 single point (32 atoms, 25 k-points, spin-polarised): 2.3 min on 16 vCPUs (Intel Xeon).", "HSE06 DFPT permittivity and Born charges with their ground state (32 atoms, 25 k-points, further k-points of its own for the field's response, spin-polarised): 18 min on 32 vCPUs (Intel Xeon).", "r²SCAN finite-difference Γ-point phonons with their ground state (32 atoms, 432 k-points, spin-polarised): 4.4 h on 16 vCPUs (Intel Xeon).", "PBEsol+U single point, 6 runs (32 atoms, 25 k-points, spin-polarised): 40 to 86 s each on 4 vCPUs (Intel Xeon), summing to 7.0 min.", "PBEsol+U single point, 2 runs (32 atoms, spin-polarised): 44 s (108 k-points) and 46 s (128 k-points) on 16 vCPUs (Intel Xeon).", "PBEsol+U search for the lowest filling of the orbitals (32 atoms, 2×2×2 k-mesh, spin-polarised, light settings): 33 s on 4 vCPUs (Intel Xeon).", "PBEsol+U relaxation (32 atoms, 4×4×4 k-mesh, spin-polarised, 10 steps): 59 s on 16 vCPUs (Intel Xeon).", "PBEsol+U single point with band energies, 2 runs (32 atoms, 108 k-points, spin-polarised): 24 s (bands at 9 k-points) and 61 s (bands at 50 k-points) on 16 vCPUs (Intel Xeon).", "Together these used 107 vCPU-hours."]}}